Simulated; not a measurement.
{"formula": "Na2BiCrSe4", "space_group": "P2/m", "property": "electric field gradients and quadrupole couplings", "method": {"name": "r²SCAN", "program": "dft", "known_error": "In our tests on 74 crystals, none a known magnet or with a U, 83 quadrupole couplings lay typically 10% from the measured ones, but small ones can be far off, and in four salts with nearly degenerate d orbitals Fe's Mössbauer splittings were mostly 1.6 to 3 times too large."}, "notes": ["The gradients are for atoms at rest. Vzz is the tensor's principal value of largest size. A coupling is the size of eQVzz/h, for the isotope's tabulated quadrupole moment Q (Stone, IAEA, INDC(NDS)-0833, 2021, and for Bi arXiv:2503.19488). A site's number counts its element's sites in the structure's order. The gradients are calculated with harder PAW data than usual, which can change the gradients at elements other than Bi by about a tenth.", "Spin–orbit coupling is left out, which can move the gradients at and beside Bi. In our tests it moved some heavy elements' by next to nothing, and Bi's in Bi₂Se₃ by over half.", "The gradients are those of the magnetic state, whose order, uneven filling of the orbitals or slight distortion can give a site a gradient or an asymmetry that the structure's symmetry forbids. Where it makes a site's atoms differ, the largest is given. An NQR line leaves out the hyperfine field of that order, which would split it.", "The remaining notes are on the crystal's structure and ground state.", "r²SCAN can choose the wrong magnetic order, or give one to a crystal that really has none."], "caution": "Some of these results are doubtful; see the notes after them.", "values": {"sites": {"Na1": {"Vzz_1e21_V_per_m2": -0.188, "asymmetry": 0.48, "isotope": "23Na", "quadrupole_coupling_size_MHz": 0.472, "highest_NQR_line_MHz": 0.245}, "Na2": {"Vzz_1e21_V_per_m2": -0.42, "asymmetry": 0.71, "isotope": "23Na", "quadrupole_coupling_size_MHz": 1.06, "highest_NQR_line_MHz": 0.574}, "Bi": {"Vzz_1e21_V_per_m2": 3.11, "asymmetry": 0.04, "Vzz_axis": "at 49° to its shortest bond (to Se)", "isotope": "209Bi", "quadrupole_coupling_size_MHz": 31.8, "highest_NQR_line_MHz": 5.3}, "Cr": {"Vzz_1e21_V_per_m2": -0.77, "asymmetry": 0.95, "isotope": "53Cr", "quadrupole_coupling_size_MHz": 2.8, "highest_NQR_line_MHz": 1.6}, "Se1": {"Vzz_1e21_V_per_m2": 5.04, "asymmetry": 0.54}, "Se2": {"Vzz_1e21_V_per_m2": -4.82, "asymmetry": 0.41}}}, "structure": {"cell": {"a": 6.977, "b": 3.979, "c": 7.299, "beta": 108.29}, "sites": [["Na", "1a", 0, 0, 0], ["Na", "1e", 0.5, 0.5, 0], ["Bi", "1f", 0, 0.5, 0.5], ["Cr", "1g", 0.5, 0, 0.5], ["Se", "2m", 0.2742, 0, 0.7277], ["Se", "2n", 0.2913, 0.5, 0.2904]], "relaxed_in": "r²SCAN", "starting_structure": "a calculated one from the Alexandria database"}, "ground_state": {"method": "r²SCAN", "program": "dft", "energy_above_hull_meV_per_atom": 64, "magnetic_order": "antiferromagnetic", "kind_of_order_is_decided_in_this_method": false}, "notes_on_the_results": {"notes": ["By Löwdin's projections, Bi's p orbital along the axis of Vzz holds 0.76 electrons, and the two across it 0.76 each on average. These counts move charge from anions to cations, so they compare only between sites with like neighbours, and to about 0.03 electron. In our tests an imbalance of under 0.2 electron followed the gradient poorly.", "Where the asymmetry is near 1, Vzz's sign and axis say little.", "The remaining notes are on the crystal's structure and ground state.", "The magnetic order is undecided, since the lowest states are too close to rank with confidence.", "The gap depends on the order: in r²SCAN and on the same k-points, another state, with a net moment of 3.0 μB per formula unit, has a gap that is 0.32 eV narrower.", "Without a U, the gap in r²SCAN of a compound with moments on an open d shell can be several times too narrow."]}, "run_times": {"this_property": ["r²SCAN single point with electric field gradients (16 atoms, 112 k-points, spin-polarised, 800 eV cutoff): 1.9 min on 16 vCPUs (Intel Xeon).", "r²SCAN single point (16 atoms, 112 k-points, spin-polarised): 32 s on 16 vCPUs (Intel Xeon).", "Together these used 40 vCPU-minutes."]}}